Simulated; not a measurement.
{"formula": "PtAg3", "space_group": "P-6m2", "property": "orbital make-up of the electronic states", "method": {"name": "r²SCAN, with Löwdin's projections of the states", "program": "our DFT code", "known_error": "In our tests on 61 crystals, our DFT code and VASP agreed within 0.05 eV on a centre and 1 point on a share nine times in ten, but another choice of orbitals often changes a share by 10 to 60% of itself, and typically moves a centre by 0.1 eV, or by 0.3 for an early metal's d and 0.7 for a metal's p."}, "notes": ["Our DFT code projects the states on free atoms' orbitals, made orthogonal by Löwdin's method, and our own script averages over energy, so counts and shares are approximate.", "A shell's centre is the mean energy of the middle 80% of its filled states, over all its element's atoms, and its marks are the means around their 10% and 90% points. Its count includes its share of the bonds, so a formally empty shell has one too.", "Energies are from the Fermi level, and states are counted down to −12 eV. A shell may have gaps between its marks, so its centre is a mean and needn't be a level. Weight in a distant band can pull a mark far out, and the centre too.", "Densities of states are of both spins, and are converged to about 5%, except beside narrow peaks and in dips. Those at the Fermi level are averaged over about 0.1 eV, so beside a steep edge they take in its tail.", "These states are calculated without spin–orbit coupling, which would split Pt 5d."], "caution": "Some of these results are doubtful; see the notes after them.", "values": {"filled_shells": {"Pt 5d": {"electrons_per_atom": 9.1, "centre_eV": -2.73, "lower_mark_eV": -5.3, "upper_mark_eV": -0.9}, "Ag 4d": {"electrons_per_atom": 9.9, "centre_eV": -4.79, "lower_mark_eV": -6.3, "upper_mark_eV": -3.2}}, "states_at_the_fermi_level_per_eV_per_atom": 0.33, "mean_states_per_eV_per_atom_in_ranges_from_the_fermi_level": {"−1.5 to 0 eV": 0.61, "−0.3 to 0 eV": 0.33, "0 to 0.3 eV": 0.33, "0 to 1.5 eV": 0.3}, "shares_at_the_fermi_level_percent": {"Pt 5d": 44, "Ag 4d": 9, "the rest": 47}, "states_at_the_fermi_level_per_eV_per_atom_of_its_element": {"Pt 5d": 0.58, "Ag 4d": 0.037}}, "structure": {"cell": {"a": 2.829, "c": 9.562}, "sites": [["Pt", "1a", 0, 0, 0], ["Ag", "1b", 0, 0, 0.5], ["Ag", "2h", "1/3", "2/3", 0.2479]], "relaxed_in": "r²SCAN", "starting_structure": "a calculated one from the Alexandria database"}, "ground_state": {"method": "r²SCAN", "program": "our DFT code", "energy_above_hull_meV_per_atom": 14, "magnetic_order": "none"}, "notes_on_the_results": {"notes": ["Within 1.5 eV of the Fermi level the density of states, per eV and atom and averaged over about 0.1 eV, is highest (1.20) at −1.25 eV. Within 1.5 eV of the Fermi level it is lowest (0.27) at the upper end of that range.", "The rest of the states lies in shells that aren't named, such as most elements' outer s, or in no orbital, as between the atoms. At the Fermi level it is so large that the named shells are a poor description. Most metals' empty p shells aren't projected on, so their neighbours' counts and shares take in part of that weight."]}, "run_times": {"this_property": ["Our DFT code, r²SCAN single point with density of states (4 atoms, 784 k-points, 5,103-point k-mesh for the density of states): 30 s on 4 vCPUs (Intel Xeon)."]}}